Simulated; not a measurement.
{"formula": "ScCr2Al4", "space_group": "I4/mmm", "property": "plasma frequency and Fermi velocity", "method": {"name": "r²SCAN", "program": "The DFT code and BoltzTraP2 26.3.1", "known_error": "In our tests on 28 metals, its plasma frequencies missed the measured ones by 13% in the median and were mostly too high, most of all in the magnets Fe and FeSn, at 1.7 and 2.6 times the measured."}, "notes": ["BoltzTraP2 interpolated the bands from 237 irreducible k-points. The sums over the Fermi surface are at 300 K, without spin–orbit coupling. The plasma frequency is Drude's, unscreened. All electrons are taken to have one mean free path λ, which isn't calculated. Correlations that make electrons heavier are left out.", "These are the figures of the magnetic order that is given, and can change much with that order.", "The remaining notes are on the crystal's structure and ground state.", "r²SCAN puts the magnetic metals Cr, Fe and Co too low in energy beside many of their compounds, so one that has been made can seem unstable, most of all where that element is among its competing phases.", "r²SCAN can give a metal moments that are too large, or that the real one lacks, and can choose the wrong order."], "values": {"plasma_frequency_eV": 2.68, "rms_fermi_velocity_1e5_m_per_s": 3.25, "resistivity_times_mean_free_path_1e-16_ohm_m2": 23.9, "lowest_plasma_frequency_eV": 1.4, "highest_plasma_frequency_eV": 3.13, "resistivity_times_mean_free_path_along_best_axis_1e-16_ohm_m2": 17.9, "resistivity_times_mean_free_path_along_worst_axis_1e-16_ohm_m2": 74.4, "spin_polarisation_of_current_percent": -1}, "structure": {"cell": {"a": 6.64, "c": 5.097}, "sites": [["Sc", "2a", 0, 0, 0], ["Cr", "4d", 0, 0.5, 0.25], ["Al", "8h", 0.3038, 0.3038, 0]], "relaxed_in": "r²SCAN", "starting_structure": "a calculated one from the Alexandria database"}, "ground_state": {"method": "r²SCAN", "program": "dft", "energy_above_hull_meV_per_atom": 65, "magnetic_order": "ferrimagnetic"}, "notes_on_the_results": {"notes": ["The plasma frequency is 3.13 eV in the ab plane and 1.40 along c, with a root mean square of 2.68.", "The resistivity times λ is 17.9 × 10⁻¹⁶ Ω m² in the ab plane and 74.4 along c, with a harmonic mean of 23.9.", "The mean plasma frequency is 1.88 eV for the majority spin and 1.91 eV for the minority spin, which add in squares. In these sums the two spins have 0.19 and 0.23 states per eV and atom, with root-mean-square velocities of 3.40 and 3.13 × 10⁵ m/s. With one relaxation time, the current's spin polarisation is 1%, in favour of the minority spin."]}, "run_times": {"this_property": ["r²SCAN single point with band energies, 5 runs (14 atoms, 384 k-points, spin-polarised): from 20 s (bands at 42 k-points) to 33 s (bands at 320 k-points) on 16 vCPUs (AMD EPYC), summing to 2.3 min.", "BoltzTraP2, band interpolation and Boltzmann transport, 3 runs (14 atoms, 12 bands): from 4 s (42 irreducible k-points) to 5 s (237 irreducible k-points) on 4 vCPUs (Intel Xeon), summing to 13 s.", "Together these used 37 vCPU-minutes."]}}